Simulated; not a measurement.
{"formula": "Ba2AuZn3Sn4", "space_group": "P-4m2", "property": "electric field gradients and quadrupole couplings", "method": {"name": "r²SCAN", "program": "dft", "known_error": "These runs use's own PAW data, which differ from the ground state's."}, "notes": ["The gradients are for atoms at rest. Vzz is the tensor's principal value of largest size. A coupling is the size of eQVzz/h, for the isotope's tabulated quadrupole moment Q (Stone, IAEA, INDC(NDS)-0833, 2021). A site's number counts its element's sites in the structure's order.", "Spin–orbit coupling is left out, which can move the gradients at and beside Au and Sn. In our tests it moved some heavy elements' by next to nothing, and Bi's in Bi₂Se₃ by over half."], "structure": {"cell": {"a": 4.787, "c": 11.237}, "sites": [["Ba", "2g", 0, 0.5, 0.242], ["Au", "1a", 0, 0, 0], ["Zn", "1b", 0.5, 0.5, 0], ["Zn", "2g", 0, 0.5, 0.6341], ["Sn", "1c", 0.5, 0.5, 0.5], ["Sn", "1d", 0, 0, 0.5], ["Sn", "2g", 0, 0.5, 0.8729]], "relaxed_in": "r²SCAN", "starting_structure": "a calculated one from the Alexandria database"}, "values": {"sites": {"Ba": {"Vzz_1e21_V_per_m2": -2.14, "asymmetry": 0.75, "isotope": "137Ba", "quadrupole_coupling_size_MHz": 12.2, "highest_NQR_line_MHz": 6.65}, "Au": {"Vzz_1e21_V_per_m2": -7.66, "asymmetry": 0.0, "Vzz_axis": "along c", "isotope": "197Au", "quadrupole_coupling_size_MHz": 101, "highest_NQR_line_MHz": 50.7}, "Zn1": {"Vzz_1e21_V_per_m2": -2.74, "asymmetry": 0.0, "isotope": "67Zn", "quadrupole_coupling_size_MHz": 8.09, "highest_NQR_line_MHz": 2.43}, "Zn2": {"Vzz_1e21_V_per_m2": -1.91, "asymmetry": 0.06, "isotope": "67Zn", "quadrupole_coupling_size_MHz": 5.63, "highest_NQR_line_MHz": 1.69}, "Sn1": {"Vzz_1e21_V_per_m2": -20.6, "asymmetry": 0.0}, "Sn2": {"Vzz_1e21_V_per_m2": -20.1, "asymmetry": 0.0}, "Sn3": {"Vzz_1e21_V_per_m2": -1.8, "asymmetry": 0.18}}}, "ground_state": {"method": "r²SCAN", "program": "dft", "energy_above_hull_meV_per_atom": 16, "magnetic_order": "none"}, "notes_on_the_results": {"notes": ["By Löwdin's projections in the DFT code, Au's d orbitals hold 9.67 electrons, and dxy + dx²−y² − (dxz + dyz)/2 − dz² is +0.01, with z along the axis of Vzz. These counts move charge from anions to cations, so they compare only between sites with like neighbours, and to about 0.03 electron. A positive imbalance makes Vzz more positive, but uneven p orbitals, which aren't counted, often outweigh it.", "The gradient at Au is less sure than the known error says. Those of linear gold(I) were 11 to 38% too small, and those of square-planar gold(III) up to 1.9 mm/s off, most of all where the measured one is near zero.", "At Ba, Zn1, Zn2, Sn1, Sn2 and Sn3, a coarser mesh of k-points may change the gradient by up to a quarter, or by 0.04 × 10²¹ V/m² where it is small."]}, "run_times": {"this_property": ["r²SCAN single point with electric field gradients (10 atoms, 1,440 k-points): 87 s on 4 vCPUs (Intel Xeon).", "r²SCAN single point with electric field gradients on a coarser k-mesh as a check (10 atoms, 726 k-points): 47 s on 4 vCPUs (Intel Xeon).", "r²SCAN single point (10 atoms, 384 k-points): 41 s on 4 vCPUs (AMD EPYC).", "Together these used 12 vCPU-minutes."]}}